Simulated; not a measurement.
{"formula": "KBaSiO3(OH)", "space_group": "P2_1", "property": "spin–orbit splittings at the band edges", "method": {"name": "r²SCAN with spin–orbit coupling", "program": "dft", "known_error": "In our tests on 11 semiconductors with no atom heavier than tellurium, r²SCAN's split-off energies were typically 5% under the measured ones (in Carrier and Wei, arXiv:cond-mat/0403409), while its gaps are usually too narrow, and its spin splittings have had only one test against measurement (Sakano et al., arXiv:1205.3005)."}, "notes": ["The bands, and so the gap, were made self-consistent with spin–orbit coupling, with no atom moved.", "The remaining notes are on the crystal's structure and ground state.", "The gap in r²SCAN is typically 20 to 30% too narrow, by our tests."], "structure": {"cell": {"a": 5.805, "b": 8.069, "c": 5.948, "beta": 118.6}, "sites": [["K", "2a", 0.1281, 0, 0.3014], ["Ba", "2a", 0.4811, 0.2534, 0.9989], ["H", "2a", 0.0129, 0.2836, 0.4459], ["Si", "2a", 0.2056, 0.5181, 0.3789], ["O", "2a", 0.009, 0.6746, 0.3283], ["O", "2a", 0.0143, 0.3436, 0.2988], ["O", "2a", 0.3436, 0.5171, 0.1989], ["O", "2a", 0.4109, 0.5007, 0.6821]], "relaxed_in": "r²SCAN", "starting_structure": "a calculated one from the Materials Project"}, "values": {"r²SCAN_gap_without_the_coupling_eV": 4.65, "r²SCAN_gap_with_the_coupling_eV": 4.65, "valence_top_at": "Γ", "conduction_bottom_at": "Γ", "valence_spin_splitting_meV": 0, "valence_spin_splitting_coefficient_α_eV_Å": 0.05, "conduction_spin_splitting_meV": 0, "conduction_spin_splitting_coefficient_α_eV_Å": "under 0.05"}, "ground_state": {"method": "r²SCAN", "program": "dft", "energy_above_hull_meV_per_atom": 22, "magnetic_order": "none"}, "notes_on_the_results": {"notes": ["Without the coupling, neither edge is a threefold level that lies clear of the other bands, so no split-off energy is given.", "Spins at the valence edge: the band's two branches lie within 1 meV of each other. Near Γ they part by 2αk, with a linear coefficient α of 0.05 eV Å roughly along [0 0 1] and next to nothing across it. The spins keep mostly to one axis, along [3 0 2]. Their component along it makes up 94% of their squared length, with each direction of k weighted by its splitting squared. Rashba's pattern makes up 41% of the spins' squared length, with the same weights.", "Spins at the conduction edge: the band's two branches lie within 1 meV of each other. Near Γ they have no splitting that is linear in k, or one with a coefficient under 0.05 eV Å."]}, "run_times": {"this_property": ["r²SCAN+SOC single point with band energies (16 atoms, 48 k-points, with a search for the band edges over many further k-points): 94 s on 16 vCPUs (Intel Xeon)."]}}